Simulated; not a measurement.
{"formula": "V4Mo3Mn", "space_group": "P4/mmm", "property": "orbital make-up of the electronic states", "method": {"name": "r²SCAN, with Löwdin's projections of the states", "program": "our DFT code", "known_error": "In our tests on 61 crystals, our DFT code and VASP agreed within 0.05 eV on a centre and 1 point on a share nine times in ten, but another choice of orbitals often changes a share by 10 to 60% of itself, and typically moves a centre by 0.1 eV, or by 0.3 for an early metal's d and 0.7 for a metal's p."}, "notes": ["Our DFT code projects the states on free atoms' orbitals, made orthogonal by Löwdin's method, and our own script averages over energy, so counts and shares are approximate.", "A shell's centre is the mean energy of the middle 80% of its filled states, over all its element's atoms, and its marks are the means around their 10% and 90% points. Its count includes its share of the bonds, so a formally empty shell has one too.", "Energies are from the Fermi level, and states are counted down to −12 eV, or −17 for V 3d and Mo 4d. A shell may have gaps between its marks, so its centre is a mean and needn't be a level. Weight in a distant band can pull a mark far out, and the centre too.", "Densities of states are of both spins, and are converged to about 5%, except beside narrow peaks and in dips. Those at the Fermi level are averaged over about 0.1 eV, so beside a steep edge they take in its tail.", "The rest of the states lies in shells that aren't named, such as most elements' outer s, or in no orbital, as between the atoms. Most metals' empty p shells aren't projected on, so their neighbours' counts and shares take in part of that weight.", "The remaining notes are on the crystal's structure and ground state.", "r²SCAN can give a metal moments that are too large, or that the real one lacks, and can choose the wrong order."], "caution": "The crystal's structure or ground state is in some doubt; see the notes after the results.", "structure": {"cell": {"a": 3.047, "c": 12.154}, "sites": [["V", "2g", 0, 0, 0.1264], ["V", "2g", 0, 0, 0.3769], ["Mo", "1c", 0.5, 0.5, 0], ["Mo", "2h", 0.5, 0.5, 0.2527], ["Mn", "1d", 0.5, 0.5, 0.5]], "relaxed_in": "r²SCAN", "starting_structure": "a calculated one from the Alexandria database"}, "values": {"filled_shells": {"V 3d": {"electrons_per_atom": 3.9, "centre_eV": -1.67, "lower_mark_eV": -3.5, "upper_mark_eV": -0.4}, "Mo 4d": {"electrons_per_atom": 5.4, "centre_eV": -2.19, "lower_mark_eV": -3.8, "upper_mark_eV": -0.6}, "Mn 3d": {"electrons_per_atom": 5.8, "centre_eV": -2.34, "lower_mark_eV": -3.6, "upper_mark_eV": -0.7}}, "states_at_the_fermi_level_per_eV_per_atom": 0.59, "mean_states_per_eV_per_atom_in_ranges_from_the_fermi_level": {"−1.5 to 0 eV": 1.31, "−0.3 to 0 eV": 0.88, "0 to 0.3 eV": 0.58, "0 to 1.5 eV": 0.69}, "shares_at_the_fermi_level_percent": {"V 3d": 46, "Mo 4d": 25, "Mn 3d": 8, "the rest": 21}, "states_at_the_fermi_level_per_eV_per_atom_of_its_element": {"V 3d": 0.54, "Mo 4d": 0.4, "Mn 3d": 0.37}}, "ground_state": {"method": "r²SCAN", "program": "our DFT code", "energy_above_hull_meV_per_atom": 27, "magnetic_order": "antiferromagnetic", "kind_of_order_is_decided_in_this_method": false}, "notes_on_the_results": {"notes": ["Within 1.5 eV of the Fermi level the density of states, per eV and atom and averaged over about 0.1 eV, is highest (1.64) at −0.65 eV. Within 1.5 eV of the Fermi level it is lowest (0.34) at +0.60 eV.", "The remaining notes are on the crystal's structure and ground state.", "The magnetic order is undecided, since the lowest states are too close to rank with confidence."]}, "run_times": {"this_property": ["Our DFT code, r²SCAN single point with density of states (16 atoms, 432 k-points, 1,452-point k-mesh for the density of states, spin-polarised): 59 s on 16 vCPUs (AMD EPYC)."]}}